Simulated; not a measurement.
{"formula": "PtSb2", "space_group": "Pa-3", "property": "sound speeds, the Debye temperature, and rough estimates of the thermal conductivity", "method": {"name": "Christoffel's equation for sound, starting from the crystal as relaxed in vdW-DF-cx", "program": "VASP 6.6.1", "run_in": "vdW-DF-cx", "by_quantity": ["Debye temperature, longitudinal speed of sound, transverse speed of sound: vdW-DF-cx, from the elastic constants"], "in_general": "The elastic constants, from strained cells in the ground state's own method, give the speeds and the Debye temperature. Cahill's model gives the conductivity of a glass, and Slack's formula a rough one for the crystal, with no scattering calculated and the anharmonicity guessed from Poisson's ratio. In our test on 51 measured crystals, with r²SCAN's elastic constants, Slack's was typically off by a factor of 2.6, either way. The ground state's own program gives the stresses. Our own scripts fit the elastic constants to them, and apply the published formulas."}, "values": {"longitudinal_sound_speed_of_a_polycrystal_in_km/s": 4.3, "shear_sound_speed_of_a_polycrystal_in_km/s": 2.38, "Debye_mean_of_the_sound_speeds_in_km/s": 2.64, "highest_sound_speed_in_any_direction_in_km/s": 4.65, "lowest_sound_speed_in_any_direction_in_km/s": 2.12, "acoustic_impedance_of_a_polycrystal_in_MRayl": 46.0, "Debye_temperature_from_the_elastic_constants_in_K": 277, "least_lattice_thermal_conductivity_at_300_K_by_Cahill's_model_in_W/(m_K)": 0.59, "lattice_thermal_conductivity_at_300_K_by_Slack's_formula_in_W/(m_K)": null}, "structure": {"cell": {"a": 6.482}, "sites": [["Pt", "4a", 0, 0, 0], ["Sb", "8c", 0.3744, 0.3744, 0.3744]], "relaxed_in": "vdW-DF-cx", "starting_structure": "a measured one from the Crystallography Open Database"}, "notes_on_the_results": {"notes": ["Sound, from the elastic constants by VASP's vdW-DF-cx: in a polycrystal 4.30 km/s lengthwise and 2.38 in shear, from a bulk modulus of 117 GPa, a shear modulus of 60.8 GPa and a density of 10.70 g/cm³. Its acoustic impedance is 46.0 MRayl.", "The three waves' speeds in km/s are 4.65, 2.12 and 2.12 along a. Over all directions they range from 2.12 to 4.65.", "Debye temperature: 277 K, from a mean speed of 2.64 km/s, which is over the single crystal's directions and weights the slowest waves most.", "Cahill's model gives 0.59 W/(m K) at 300 K for the conductivity that its lattice would have as a glass, which is roughly the least that it could have.", "In vdW-DF-cx it is a metal, whose electrons carry and scatter heat, so Slack's estimate is left out."]}, "run_times": {"this_calculation": ["The learned potential PET-OMat, finite-difference Hessian to precondition DFT's relaxation, 2 runs (12 atoms): 9 to 10 s each on 4 vCPUs (AMD EPYC).", "VASP, vdW-DF-cx relaxation in a fixed cell for the elastic constants, 2 runs (12 atoms, 9×9×9 k-mesh, 3 steps): 44 to 49 min each on 16 vCPUs (AMD EPYC).", "Together these used 25 vCPU-hours."]}}